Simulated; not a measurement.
{"formula": "RbNiUS4", "space_group": "P2_1/m", "property": "band gap", "method": {"name": "HSE06, without phonons or spin–orbit coupling", "program": "dft", "known_error": "We have no test on such magnets, and in our tests on four magnetic dioxides of actinides HSE06 missed the measured gap by 0.3 eV on average."}, "notes": ["HSE06's band edges were sought on its k-mesh, at points where the ground state's bands lie at or near their edges, and where its own levels pointed to a narrower gap. So a place that symmetry doesn't fix is usually taken from those bands, and is only rough.", "HSE06 can open a false gap in a magnetic chalcogenide, pnictide or intermetallic compound of V, Cr, Fe, Co or Ni that is really a metal, or make a real gap far too wide: in one of our tests three times the measured one.", "HSE06 with spin–orbit coupling isn't set up here for magnets.", "Spin–orbit coupling, which is left out, splits a partly filled f shell, and may change this gap markedly.", "Coordinates of k are in the reciprocal axes of the conventional cell.", "The remaining notes are on the crystal's structure and ground state.", "A partly filled 5f shell has several states in r²SCAN, and a calculation can end in one that is up to 0.1 eV per atom above the lowest, with another gap and another ranking of the magnetic orders.", "The ground state's moments on uranium are the spins alone, without the orbital moments that spin–orbit coupling brings. The real moments on uranium, and their order, may be quite different, or they may vanish.", "r²SCAN puts the filled 5f levels of uranium too high and the empty ones too low, which can close a gap.", "Without a U, r²SCAN can turn an insulating sulfide or selenide with moments into a metal, as r²SCAN did GaV₄S₈ in our tests, though most such metals had no gap in HSE06 either.", "r²SCAN can give a metal moments that are too large, or that the real one lacks, and can choose the wrong order."], "values": {"band_gap_eV": 0.21, "gap_type": "indirect", "valence_top_at": "Γ", "conduction_bottom_at": "zone-boundary point k = (0.5, 0.5, −0.5)", "least_direct_gap_eV": 0.71, "least_direct_gap_at": "near k = (0.5, 0.38, −0.5)", "band_gap_with_spin_orbit_eV": null}, "structure": {"cell": {"a": 6.542, "b": 5.924, "c": 9.06, "beta": 107.37}, "sites": [["Rb", "2e", 0.2535, 0.25, 0.0549], ["Ni", "2e", 0.7743, 0.25, 0.6703], ["U", "2e", 0.257, 0.25, 0.5545], ["S", "2e", 0.578, 0.25, 0.4263], ["S", "2e", 0.5577, 0.25, 0.8158], ["S", "4f", 0.0175, 0.5081, 0.6985]], "relaxed_in": "r²SCAN", "starting_structure": "a calculated one from the Alexandria database"}, "ground_state": {"method": "r²SCAN", "program": "dft", "energy_above_hull_meV_per_atom": 89, "band_gap_eV": 0.0, "band_gap_with_spin_orbit_eV": 0.0, "magnetic_order": "antiferromagnetic"}, "run_times": {"this_property": ["HSE06 single point with band energies, with its SCF unconverged, 3 runs (14 atoms, 48 k-points, spin-polarised): from 2.8 min (bands at 11 k-points) to 3.5 min (bands at 16 k-points) on 16 vCPUs (Intel Xeon), summing to 9.5 min.", "HSE06 single point with band energies, 3 runs (14 atoms, 48 k-points, spin-polarised): from 24 min (bands at 11 k-points) to 65 min (bands at 17 k-points) on 16 vCPUs, summing to 2.4 h.", "HSE06 single point with band energies (14 atoms, 48 k-points, bands at 11 k-points, spin-polarised): 15 min on 32 vCPUs (Intel Xeon).", "PBEsol+U single point, 2 runs (14 atoms, 12 k-points, spin-polarised): 37 to 72 s each on 4 vCPUs (Intel Xeon).", "PBEsol+U search for the lowest filling of the orbitals (14 atoms, 12 k-points, spin-polarised, light settings): 2.4 min on 4 vCPUs (Intel Xeon).", "Together these used 49 vCPU-hours."]}}